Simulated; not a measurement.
{"formula": "TbMo6S8", "space_group": "R-3", "property": "surface energy and work function", "of": {"face": "(1 0 -1 1)", "termination": "half a plane of Tb, with S at 0.82 Å beneath it as cut"}, "method": {"name": "r²SCAN on a slab", "program": "our DFT code", "known_error": "In our r²SCAN tests, work functions were 0.2 eV too low on average and up to 0.7 (37 faces of 16 crystals), and five elements' mean surface energies within 21% of measurement; compounds' are untested."}, "notes": ["The surface stress is rough: in our test on one face of a metal, it went from 0.8 to 1.9 N/m with the mesh and the thickness.", "The cut leaves half of one plane on each side, and a face that ends in a whole plane can have very different values.", "The cut breaks 9.5 Tb–S (2.71 to 3.00 Å), 4.8 Mo–S (2.59 Å) and 2.4 Mo–Mo (3.22 Å) bonds per nm², for the two new faces together.", "The slab is bare and stoichiometric. A learned potential (PET-OMat) chose its cut and starting positions, from which r²SCAN relaxed it, with its middle held. A reconstruction may have been missed, and no other thickness was tried.", "The remaining notes are on the crystal's structure and ground state.", "Tb is calculated as trivalent, with its 4f electrons held in the core, so their moment and levels are left out. Its PAW file is pslibrary's, regenerated with an added f projector that was set by agreement with VASP."], "caution": "Some of these results are doubtful; see the notes after them.", "values": {"surface_energy_J_per_m2": 0.64, "work_function_eV": 4.8, "tensile_surface_stress_averaged_over_directions_N_per_m": -2.3, "outer_atoms_move_out_from_slab_middle_A": {"Tb": -1.72}}, "structure": {"cell": {"a": 9.129, "c": 11.347}, "sites": [["Tb", "3a", 0, 0, 0], ["Mo", "18f", 0.0176, 0.1755, 0.4026], ["S", "6c", 0, 0, 0.239], ["S", "18f", 0.0018, 0.6224, 0.749]], "relaxed_in": "r²SCAN", "starting_structure": "a calculated one from the Materials Project", "slab": {"atoms": 60, "thickness_A": 13.0, "surface_cell": {"a": 6.49, "b": 12.97, "gamma": 89.4}}}, "ground_state": {"method": "r²SCAN", "program": "our DFT code", "energy_above_hull_meV_per_atom": 0, "magnetic_order_without_4f_moments": "none"}, "notes_on_the_results": {"notes": ["Relaxing forms new Tb–S bonds of 2.68 Å in place of severed ones.", "It moves Tb atoms by up to 1.8 Å, so the values are of a face that has rearranged, and may no longer end as it was cut.", "The remaining notes are on the crystal's structure and ground state.", "The ground state's Fermi level lies about 0.2 eV below a gap of about 1.0 eV, with 1 hole between them for every 15 atoms."]}, "run_times": {"this_property": ["The learned potential PET-OMat, first guess at the structure, which DFT may not use (15 atoms): 9 s on 4 vCPUs (AMD EPYC).", "The learned potential PET-OMat, screening and relaxations of candidate slabs, 3 runs (at most 112 atoms): from 1.9 min (1 face) to 6.6 min (15 faces) on 16 vCPUs (AMD EPYC), summing to 11 min.", "Our DFT code, r²SCAN relaxation in a fixed cell, 3 runs (cell with vacuum): from 69 s (45 atoms, 24 k-points, 6 steps) to 94 s (60 atoms, 18 k-points, 7 steps) on 16 vCPUs (AMD EPYC), summing to 3.9 min.", "Our DFT code, r²SCAN single point, 6 runs: from 39 s (15 atoms, 810 k-points) to 2.5 min (60 atoms, 45 k-points, cell with vacuum) on 16 vCPUs (AMD EPYC), summing to 7.5 min.", "Together these used 5.9 vCPU-hours.", "These runs were for 3 cuts of its faces together."]}}